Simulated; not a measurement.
{"formula": "Sr2AgAu7", "space_group": "P-4m2", "property": "Bader charges", "method": {"name": "r²SCAN, with Bader's analysis of the density", "program": "our DFT code", "known_error": "In our tests on over 100 crystals, our DFT code's and VASP's mean charges of an element differed by 0.01 e in the median, and by about 0.3 e at most, in perchlorates, where our DFT code's match a calculation with all the electrons."}, "notes": ["Sites are numbered by element in the order of the structure's list, and are given only where an element's atoms differ by 0.05 e or more.", "A Bader charge is not an oxidation state: in a salt it's usually smaller, and in an alloy it also counts how the atoms share the space.", "Our own script averages the atoms' charges, and gives any maximum of the density on a bond between two like atoms of a non-metal or metalloid to those atoms.", "Electrons between the atoms, as in an electride, count as an atom's unless the density has a maximum there.", "The values leave out spin–orbit coupling."], "values": {"mean_charges_e": {"Sr": 1.49, "Ag": 0.14, "Au": -0.44}, "charges_of_unlike_sites_e": {"Au1": -0.35, "Au2": -0.23, "Au3": -0.23, "Au4": -0.55, "Au5": -0.6}, "mean_basin_volumes_Å3": {"Sr": 18.8, "Ag": 19.4, "Au": 24.1}}, "structure": {"cell": {"a": 4.217, "c": 12.7}, "sites": [["Sr", "2g", 0, 0.5, 0.2546], ["Ag", "1a", 0, 0, 0], ["Au", "1b", 0.5, 0.5, 0], ["Au", "1c", 0.5, 0.5, 0.5], ["Au", "1d", 0, 0, 0.5], ["Au", "2g", 0, 0.5, 0.6455], ["Au", "2g", 0, 0.5, 0.8549]], "relaxed_in": "r²SCAN", "starting_structure": "a calculated one from the Alexandria database"}, "ground_state": {"method": "r²SCAN", "program": "our DFT code", "energy_above_hull_meV_per_atom": 51, "magnetic_order": "none"}, "run_times": {"this_property": ["Our DFT code, r²SCAN single point with Bader charges (10 atoms, 392 k-points): 46 s on 4 vCPUs (AMD EPYC)."]}}